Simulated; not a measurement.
{"formula": "PtGa2Al", "space_group": "Cmcm", "property": "electric field gradients and quadrupole couplings", "method": {"name": "r²SCAN", "program": "dft", "known_error": "These runs use's own PAW data, which differ from the ground state's."}, "notes": ["The gradients are for atoms at rest. Vzz is the tensor's principal value of largest size. A coupling is the size of eQVzz/h, for the isotope's tabulated quadrupole moment Q (Stone, IAEA, INDC(NDS)-0833, 2021).", "Spin–orbit coupling is left out, which can move the gradients at and beside Pt. In our tests it moved some heavy elements' by next to nothing, and Bi's in Bi₂Se₃ by over half.", "We haven't compared a gradient at Pt with measurement, so the known error doesn't cover it."], "caution": "Some of these results are doubtful; see the notes after them.", "structure": {"cell": {"a": 3.763, "b": 8.7, "c": 8.003}, "sites": [["Pt", "4c", 0, 0.2138, 0.25], ["Ga", "8f", 0, 0.362, 0.54], ["Al", "4c", 0, 0.9227, 0.25]], "relaxed_in": "r²SCAN", "starting_structure": "a calculated one from the Alexandria database"}, "values": {"sites": {"Pt": {"Vzz_1e21_V_per_m2": 13.1, "asymmetry": 0.33, "Vzz_axis": "along a"}, "Ga": {"Vzz_1e21_V_per_m2": -1.93, "asymmetry": 0.77, "isotope": "69Ga", "quadrupole_coupling_size_MHz": 7.96, "highest_NQR_line_MHz": 4.36}, "Al": {"Vzz_1e21_V_per_m2": 4.6, "asymmetry": 0.83, "isotope": "27Al", "quadrupole_coupling_size_MHz": 16.3, "highest_NQR_line_MHz": 4.44}}}, "ground_state": {"method": "r²SCAN", "program": "dft", "energy_above_hull_meV_per_atom": 90, "magnetic_order": "none"}, "notes_on_the_results": {"notes": ["By Löwdin's projections in the DFT code, Pt's d orbitals hold 8.95 electrons, and dxy + dx²−y² − (dxz + dyz)/2 − dz² is −0.01, with z along the axis of Vzz. These counts move charge from anions to cations, so they compare only between sites with like neighbours, and to about 0.03 electron. A positive imbalance makes Vzz more positive, but uneven p orbitals, which aren't counted, often outweigh it.", "The gradient at Pt is what is left of large parts that cancel.", "At Ga and Al, a coarser mesh of k-points may change the gradient by up to a quarter, or by 0.04 × 10²¹ V/m² where it is small.", "Where the asymmetry is near 1, Vzz's sign and axis say little."]}, "run_times": {"this_property": ["r²SCAN single point with electric field gradients (8 atoms, 3,000 k-points): 30 s on 4 vCPUs (Intel Xeon).", "r²SCAN single point with electric field gradients on a coarser k-mesh as a check (8 atoms, 1,512 k-points): 49 s on 4 vCPUs (Intel Xeon).", "r²SCAN single point (8 atoms, 648 k-points): 14 s on 4 vCPUs (AMD EPYC).", "Together these used 6.2 vCPU-minutes."]}}